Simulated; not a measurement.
{"formula": "Ca3Zn8Ga3", "space_group": "Immm", "property": "electric field gradients and quadrupole couplings", "method": {"name": "r²SCAN", "program": "dft", "known_error": "In our tests on 74 crystals, 83 quadrupole couplings of various elements lay typically 10% from the measured ones, and within 25% four times in five, though small ones can be far off."}, "notes": ["The gradients are for atoms at rest. Vzz is the tensor's principal value of largest size. A coupling is the size of eQVzz/h, for the isotope's tabulated quadrupole moment Q (Stone, IAEA, INDC(NDS)-0833, 2021). A site's number counts its element's sites in the structure's order."], "caution": "Some of these results are doubtful; see the notes after them.", "structure": {"cell": {"a": 4.271, "b": 9.508, "c": 12.71}, "sites": [["Ca", "2a", 0, 0, 0], ["Ca", "4i", 0, 0, 0.3079], ["Zn", "8l", 0, 0.2781, 0.1342], ["Zn", "8l", 0, 0.3644, 0.3316], ["Ga", "2d", 0.5, 0, 0.5], ["Ga", "4h", 0, 0.2169, 0.5]], "relaxed_in": "r²SCAN", "starting_structure": "a calculated one from the Alexandria database"}, "values": {"sites": {"Ca1": {"Vzz_1e21_V_per_m2": 1.51, "asymmetry": 0.19, "isotope": "43Ca", "quadrupole_coupling_size_MHz": 1.49, "highest_NQR_line_MHz": 0.318}, "Ca2": {"Vzz_1e21_V_per_m2": -1.17, "asymmetry": 0.75, "isotope": "43Ca", "quadrupole_coupling_size_MHz": 1.15, "highest_NQR_line_MHz": 0.233}, "Zn1": {"Vzz_1e21_V_per_m2": 1.43, "asymmetry": 0.38, "isotope": "67Zn", "quadrupole_coupling_size_MHz": 4.21, "highest_NQR_line_MHz": 1.23}, "Zn2": {"Vzz_1e21_V_per_m2": -2.38, "asymmetry": 0.42, "isotope": "67Zn", "quadrupole_coupling_size_MHz": 7.02, "highest_NQR_line_MHz": 2.04}, "Ga1": {"Vzz_1e21_V_per_m2": -6.28, "asymmetry": 0.42, "Vzz_axis": "along c", "isotope": "69Ga", "quadrupole_coupling_size_MHz": 26.0, "highest_NQR_line_MHz": 13.4}, "Ga2": {"Vzz_1e21_V_per_m2": -4.31, "asymmetry": 0.15, "Vzz_axis": "along c", "isotope": "69Ga", "quadrupole_coupling_size_MHz": 17.8, "highest_NQR_line_MHz": 8.93}}}, "ground_state": {"method": "r²SCAN", "program": "dft", "energy_above_hull_meV_per_atom": 59, "magnetic_order": "none"}, "notes_on_the_results": {"notes": ["By Löwdin's projections, Ga1's p orbital along the axis of Vzz holds 1.12 electrons, and the two across it 0.77 each on average; Ga2's p orbital along the axis of Vzz holds 1.15 electrons, and the two across it 0.97 each on average. These counts move charge from anions to cations, so they compare only between sites with like neighbours, and to about 0.03 electron. In our tests such counts followed large changes of a gradient, but not always those of about 10%.", "At Ca1, Ca2, Zn1 and Zn2, a coarser mesh of k-points may change the gradient by up to a quarter, or by 0.04 × 10²¹ V/m² where it is small."]}, "run_times": {"this_property": ["r²SCAN single point with electric field gradients, 2 runs (14 atoms): 13 s (400 k-points) and 18 s (675 k-points) on 16 vCPUs (AMD EPYC).", "r²SCAN single point (14 atoms, 400 k-points): 20 s on 16 vCPUs (AMD EPYC).", "Together these used 14 vCPU-minutes."]}}